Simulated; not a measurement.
{"formula": "Cu2MgRh4S8", "space_group": "R-3m", "property": "Seebeck coefficient against doping and temperature", "of": {"carriers": "holes"}, "method": {"name": "Boltzmann equation at a constant relaxation time, on HSE06's bands with spin–orbit coupling, as our own script fitted them to its levels and r²SCAN's", "program": "The DFT code and BoltzTraP2 26.3.1", "known_error": "In our tests on 16 doped crystals with gaps under 1 eV in r²SCAN, it missed 66 measured coefficients by 20 μV/K in the median, and nine in ten by under 70."}, "notes": ["BoltzTraP2 interpolated the bands from 209 k-points that symmetry leaves distinct, and misses further points near the edges by about 1 meV.", "Each mass is that of one parabolic band with as many holes and the same conductivity or Seebeck coefficient. Those are of the holes alone, and count the undoped crystal's own among them.", "The values without an axis are for grains of all orientations side by side.", "While one sign of carrier conducts, the coefficient depends on how the relaxation time changes with energy, and not on its length. The second set of values has scattering in proportion to the density of states, which in doped crystals missed measurements by more, nearly always falling short, and sometimes had the wrong sign.", "Doping only moves the Fermi level in the static crystal's bands, which is crude at 10²¹ per cm³. Phonon drag and polarons are left out, and whether the crystal can be so doped or so heated isn't calculated.", "The remaining notes are on the crystal's structure and ground state.", "r²SCAN puts Cu's and Ag's filled d levels too high, so such a compound's gap is typically 0.6 to 1.1 eV too narrow, and can close."], "caution": "Some of these results are doubtful; see the notes after them.", "structure": {"cell": {"a": 6.958, "c": 17.733}, "sites": [["Cu", "6c", 0, 0, 0.1402], ["Mg", "3a", 0, 0, 0], ["Rh", "3b", 0, 0, 0.5], ["Rh", "9e", 0.5, 0, 0], ["S", "6c", 0, 0, 0.2643], ["S", "18h", 0.1533, 0.8467, 0.5861]], "relaxed_in": "r²SCAN", "starting_structure": "a calculated one from the Materials Project"}, "values": {"net_doping_per_cm3": [1e+18, 1e+19, 1e+20, 1e+21], "seebeck_coefficient_microvolt_per_K": {"300 K": [745, 546, 348, 151], "600 K": [786, 597, 398, 199], "900 K": [-280, 514, 428, 231]}, "seebeck_coefficient_with_scattering_by_density_of_states_microvolt_per_K": {"300 K": [719, 521, 325, 143], "600 K": [652, 595, 399, 205], "900 K": [-569, -76, 429, 248]}, "seebeck_coefficient_by_axis_microvolt_per_K": {"a": {"300 K": [742, 544, 346, 147], "600 K": [779, 589, 390, 190], "900 K": [-233, 521, 419, 221]}, "c": {"300 K": [752, 553, 356, 164], "600 K": [802, 618, 419, 222], "900 K": [-354, 499, 450, 253]}}, "conductivity_over_relaxation_time_1e18_per_ohm_m_s": {"300 K": [0.012, 0.12, 1.2, 11], "600 K": [0.0097, 0.096, 0.95, 8.9], "900 K": [0.054, 0.09, 0.81, 7.7]}, "conductivity_over_relaxation_time_by_axis_1e18_per_ohm_m_s": {"a": {"300 K": [0.014, 0.14, 1.4, 13], "600 K": [0.01, 0.1, 1.0, 9.5], "900 K": [0.05, 0.092, 0.84, 7.9]}, "c": {"300 K": [0.0092, 0.092, 0.91, 8.5], "600 K": [0.008, 0.08, 0.8, 7.7], "900 K": [0.063, 0.085, 0.75, 7.4]}}, "undoped_seebeck_coefficient_microvolt_per_K": {"600 K": -598, "900 K": -432}, "undoped_seebeck_coefficient_with_scattering_by_density_of_states_microvolt_per_K": {"600 K": -821, "900 K": -555}, "undoped_seebeck_coefficient_by_axis_microvolt_per_K": {"a": {"600 K": -544, "900 K": -402}, "c": {"600 K": -683, "900 K": -476}}, "undoped_conductivity_over_relaxation_time_1e18_per_ohm_m_s": {"600 K": 0.0019, "900 K": 0.07}, "undoped_conductivity_over_relaxation_time_by_axis_1e18_per_ohm_m_s": {"a": {"600 K": 0.0017, "900 K": 0.063}, "c": {"600 K": 0.0022, "900 K": 0.083}}, "undoped_carriers_of_each_sign_per_cm3": {"600 K": 2.9e+16, "900 K": 1.2e+18}, "fermi_level_below_the_valence_band_top_eV": {"300 K": [-0.17, -0.11, -0.05, 0.02], "600 K": [-0.38, -0.26, -0.14, -0.01], "900 K": [-0.57, -0.43, -0.25, -0.06]}, "conductivity_mass_in_electron_masses": {"300 K": [2.3, 2.3, 2.3, 2.5], "600 K": [2.9, 2.9, 3.0, 3.2], "900 K": [3.5, 3.5, 3.5, 3.6]}, "seebeck_mass_in_electron_masses": {"300 K": [7.0, 7.0, 6.9, 6.2], "600 K": [5.2, 5.2, 5.1, 4.8], "900 K": [4.4, 4.4, 4.4, 4.2]}, "highest_power_factor_over_relaxation_time_1e10_W_per_m_K2_s": {"300 K": 27, "600 K": 35, "900 K": 41}, "doping_at_that_power_factor_per_cm3": {"300 K": 7e+20, "600 K": 1e+21, "900 K": 1e+21}, "seebeck_coefficient_at_that_power_factor_microvolt_per_K": {"300 K": 184, "600 K": 199, "900 K": 231}, "gap_of_these_bands_eV": 0.98}, "ground_state": {"method": "r²SCAN", "program": "dft", "energy_above_hull_meV_per_atom": 59, "magnetic_order": "none"}, "notes_on_the_results": {"notes": ["The bands are r²SCAN's, corrected by a fit to HSE06's own levels at 34 k-points. Near the edges the fit misses a point that is left out of it by about 8 meV, on average.", "The bands have a gap of 0.98 eV, against a gap of 0.35 eV in r²SCAN with spin–orbit coupling. HSE06 was made self-consistent on a thin k-mesh, which can widen a narrow gap by about 0.05 eV.", "Within 0.3 eV of their top, the valence bands have maxima at a point near k = (0.29, 0.29, 0) (6 valleys) and at Γ (one valley, 0.14 eV lower). Here k is in the reciprocal axes of the conventional cell. Valleys with a barrier of under 15 meV between them count as one.", "The undoped crystal's own electrons and holes change the coefficient by 10 μV/K or more up to 10¹⁹ per cm³ at 900 K, and the second set's often at heavier doping and lower temperature too. Those values, of which some even have their sign reversed, hang on the gap, and on giving electrons and holes the same relaxation time.", "The undoped values hang on the gap, and the coefficient above all on the assumption that electrons and holes have the same relaxation time. At 600 K they hold only for a perfect crystal, since a real one's defects can outnumber so few carriers. At 600 K the coefficient can be tens of μV/K off, since the sums count no state over 18 kT from the Fermi level. At 300 K the gap is too wide for the sums to give them.", "The highest power factor is sought among the dopings of 10¹⁷ to 10²¹ per cm³ that give the coefficient the carriers' own sign, and leave the Fermi level within 0.5 eV of the gap. At 600 and 900 K it is still rising at one of those limits.", "The remaining notes are on the crystal's structure and ground state.", "Learned potentials relaxed some other structures of this formula and put them higher, and DFT didn't calculate them, so one may still be lower."]}, "run_times": {"this_property": ["r²SCAN+SOC single point with band energies, 7 runs (15 atoms, 108 k-points): from 18 s (bands at 4 k-points) to 39 s (bands at 60 k-points) on 16 vCPUs (Intel Xeon), summing to 3.5 min.", "Gaussian-process model of a hybrid's correction to the bands, 3 runs: 1 to 2 s each on 4 vCPUs (AMD EPYC), summing to 5 s.", "HSE06+SOC single point with band energies, 3 runs (15 atoms, 16 k-points, light settings): from 2.9 min to 3.3 min (both of those: bands at 9 k-points) on 16 vCPUs (Intel Xeon), summing to 9.4 min.", "BoltzTraP2, band interpolation and Boltzmann transport (15 atoms, 11 bands, 209 irreducible k-points): 4 s on 4 vCPUs (AMD EPYC).", "BoltzTraP2, band interpolation and search for valleys (15 atoms, 11 bands, 209 irreducible k-points): 2 s on 4 vCPUs (AMD EPYC).", "Together these used 3.4 vCPU-hours."]}}